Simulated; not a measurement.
{"title": "the dangling bond of (*Ge)₂(*SiH)Ge• taking F from CF₄, on Si₀.₅Ge₀.₅(100)-(2×1), with one H on each dimer atom", "sort": "a dangling bond's halogenation", "process": "chemical etching, by neutral molecules or atoms in a vacuum, with no ions, light or solvent", "equation": "(*Ge)₂(*SiH)Ge• + CF₄(g) → (*Ge)₂(*SiH)GeF + CF₃(g)", "notation": "A star marks an atom that is bound to the rest of the solid, a dot a dangling bond, and (g) one molecule or atom in the gas.", "surface": "Si₀.₅Ge₀.₅(100)-(2×1), with one H on each dimer atom. On the reacting Ge atom, H was taken off, which leaves a dangling bond.", "molecules": ["CF₄, carbon tetrafluoride"], "series": [{"series": "A dangling bond takes a halogen from a molecule (the surface: Si₀.₅Ge₀.₅(100)-(2×1), with one H on each dimer atom; the site: 1; the atom's end groups: none; the atom's bonds to the solid: 3)", "what_changes": "the etchant", "here": "CF₄"}, {"series": "A dangling bond takes a halogen from a molecule (the etchant: CF₄; the atom's end groups: none; the atom's bonds to the solid: 3)", "what_changes": "the surface and its site", "here": "Si₀.₅Ge₀.₅(100)-(2×1), with one H on each dimer atom; site 1; (*Ge)₂(*SiH)Ge"}], "method": {"slab": "The slab was cut from the bulk crystal, with 7 atomic layers and an H-capped back. The lowest 2 layers and their H are held. For this record DFT relaxed all but the 32 held atoms of the slab's 79 (Ge₂₈Si₂₈H₂₃), in a periodic cell of 11.07 by 11.07 Å at 90° (1.22 nm²) that is 27.5 Å high. The cell's sides and the held atoms' places were set beforehand, with our DFT code, another plane-wave PAW code.", "dft": "Plane-wave PAW DFT in VASP 6.6.1, with a cutoff of 500 eV, a 2×2 mesh of k-points shifted from Γ by 0.5 and 0.5 of a step, Gaussian smearing of 0.01 eV and a dipole correction. Each gas is one molecule in a box, at the same cutoff. The PAW datasets are VASP's C_GW_new, F_GW_new, Ge_GW, Ge_d, H_GW and Si, whose projectors are applied in real space on slabs. Of an element's two, the one with the d shell as valence is for its atoms in the bonds that the search named, those that leave, those bound to N, O or F before the step, and a gas's. Structures were converged on r²SCAN+rVV10's own forces, to 0.03 eV/Å unless a doubt says otherwise, by our optimiser, in which a learned potential only chooses the next point. Each energy is then a single point from a fresh start, with its total moment held at a whole number. Where a closed shell on a slab had orbitals that polarise easily, or a narrow gap, a start with opposed moments was tried too, and a triplet if that won, if the gap was narrow or, in r²SCAN+rVV10, if one atom had filled and empty levels close together. A molecule with a small gap was tried at other total moments. Other methods began from r²SCAN+rVV10's moments, and on a slab kept an open shell's total. The lowest state is given, and that search can miss a lower one. The values in HSE06-D3(BJ), rev-vdW-DF2 and RPBE are such single points on r²SCAN+rVV10's structures, and not those methods' own minima or saddles. RPBE has no dispersion term, so can put a state that dispersion binds, as it does a large adsorbed molecule, far too high. Short launches in RPBE start each run, seed its spins, and print the charges of r²SCAN+rVV10's orbitals, which they then hold still. Their energies and forces, of which VASP can warn, aren't used. HSE06's exact exchange is on VASP's coarser grid (PRECFOCK = Fast), which by an estimate puts about 1% of such cases off by 0.02 to 0.05 eV, or over 10% of a small value.", "search": "Paths were searched with the potential PET-MAD (PET-MAD-S 1.6, learned from r²SCAN without spin), with D3(BJ) added. From 1 choice of reacting atoms it relaxed 112 poses with the bonds half made, tried to climb from 16 of them to saddles, and drove the bonds from 10 other starts, and found 3 paths, repeats included. 3 of the lowest paths were then tried in DFT. The record gives one that runs downhill from the gas if there is one, and otherwise the lowest, preferring those without side reactions. Each saddle has a negative curvature in DFT, and was followed down on both sides. A lower path, or another reaction altogether, may exist. Any barrier between the gas and the path's start wasn't searched for in DFT. Beside those counts, a second search from 40 new starts, with another learned potential, offered DFT two further paths. The path that is given came from it. The lowest product was also sought by a second search, from new starts.", "clusters": "A value “on a cluster” is the slab's in HSE06-D3(BJ), plus the named method's less HSE06-D3(BJ)'s on CH9F4Ge3Si, which is cut from each structure around the reacting atoms, with H on its 8 cut bonds. A gas is its own cluster. Those runs are PySCF's, all-electron and scalar-relativistic (X2C), with density fitting and no counterpoise correction. The functionals are in x2c-TZVPPall with added diffuse functions, and the VV10 and rVV10 terms are evaluated on densities that were converged without them. Whatever the cluster leaves out, such as most of a molecule's binding by dispersion, stays the hybrid's. As a test of the cut, the change from r²SCAN+rVV10 to HSE06-D3(BJ) in the barrier differs by 0.02 eV between cluster and slab, or 1% of that value. In six steps of deposition, ωB97M-V's values on a cluster lay a mean 0.07 eV (6%) from its values on the whole slab in our DFT code, mostly binding more, and 0.19 eV (25%) for one adsorption.", "zero_point_terms": "They are harmonic, from the vibrations of 10 atoms at and around the reacting bonds, with all the others held. DFT's are from central differences of 0.03 Å, which soften the turning of an X–H, so that a free H₂'s or HF's reads up to about 200i cm⁻¹. "}, "known_errors": ["For five abstractions of H from silanes and germane by H or Br atoms in the gas, whose measured activation energies are 0.03 to 0.22 eV, r²SCAN+rVV10 and HSE06-D3(BJ) gave no barrier, and CCSD(T) on r²SCAN+rVV10's paths was 67% too low, so all missed our mark. These checks, and any counts of repeated searches, are from calculations in our DFT code, another code. The quickest 26 of 28 steps that were searched afresh in both codes had the same sort of outcome, though in one a search found only a part of the path. Their r²SCAN+rVV10 barriers and other energies differed by a mean 0.018 eV (under 2%), and by at most 0.05 eV but for two reaction energies (0.13 and 0.28 eV), whose searches probably found different products. The other 2 weren't compared.", "In a random 44 steps with a whole barrier, a harder search from another seed moved that by a mean 0.04 eV (3%), and lowered no highest saddle by over 0.05 eV, but in two it found only a barrier 0.3 or 0.5 eV (5 or 48%) higher. Of eight with a partial or stray path, it lowered one by 1.05 eV (75% of those barriers' mean). Of 11 with no barrier, it gave a saddle in one. ", "Energies are electronic ones, extrapolated to no smearing, with no zero-point, thermal or entropy terms and no spin–orbit coupling. They hold for this slab and coverage, and the slab's size wasn't varied for this case."], "doubts": ["Semilocal DFT spreads an unpaired electron too widely, which usually lowers a radical's barriers, and can remove them.", "The alloy is one random arrangement, with each layer half Ge and every dimer Si–Ge, whereas Ge gathers at a real face."], "reacting_bonds": {"mechanism_searched": "The reacting Ge atom takes F from the molecule, whose rest leaves as a radical.", "site_and_mechanism": "directly", "bonds_to_form": ["Ge52–F81"], "bonds_to_break": ["F81–C80"]}, "outcome": "One saddle was found on the path.", "values": [{"quantity": "barrier", "definition": "The energy of the saddle less that of the adsorbed complex. The path itself starts 0.08 eV above the latter, and no barrier between those two was calculated.", "eV": {"r²SCAN+rVV10": 1.53, "HSE06-D3(BJ)": 1.76, "rev-vdW-DF2": 1.28, "RPBE": 1.16, "ωB97M-V on a cluster": 1.96}, "agreement": "The slab's 3 methods with dispersion span 0.48 eV, or 31% of r²SCAN+rVV10's value.", "zero_point_term_to_add_eV": {"r²SCAN+rVV10": -0.08}}, {"quantity": "saddle's energy from the gas", "definition": "The energy of the saddle less that of the reactants apart. It's negative where the saddle lies below the gas's level.", "eV": {"r²SCAN+rVV10": 1.34, "HSE06-D3(BJ)": 1.62, "rev-vdW-DF2": 1.12, "RPBE": 1.34, "ωB97M-V on a cluster": 1.82}, "agreement": "The slab's 3 methods with dispersion agree on the sign, and span 0.50 eV, or 37% of r²SCAN+rVV10's value. RPBE, without dispersion, has the same sign as r²SCAN+rVV10.", "zero_point_term_to_add_eV": {"r²SCAN+rVV10": -0.07}}, {"quantity": "reverse barrier", "definition": "The energy of the saddle less that of the path's end.", "eV": {"r²SCAN+rVV10": 0.92, "HSE06-D3(BJ)": 1.01, "rev-vdW-DF2": 0.61, "RPBE": 0.54, "ωB97M-V on a cluster": 1.18}, "agreement": "The slab's 3 methods with dispersion span 0.40 eV, or 43% of r²SCAN+rVV10's value.", "zero_point_term_to_add_eV": {"r²SCAN+rVV10": -0.01}}, {"quantity": "largest rise", "definition": "Each method's own largest rise from one state to a later one, between the reactants and the products, among the states that it calculated. In r²SCAN+rVV10 it's from the adsorbed complex to the saddle.", "eV": {"r²SCAN+rVV10": 1.53, "HSE06-D3(BJ)": 1.76, "rev-vdW-DF2": 1.28, "RPBE": 1.34, "ωB97M-V on a cluster": 1.96}, "agreement": "The slab's 3 methods with dispersion span 0.48 eV, or 31% of r²SCAN+rVV10's value.", "zero_point_term_to_add_eV": {"r²SCAN+rVV10": -0.08}}, {"quantity": "adsorption energy", "definition": "The energy of the adsorbed complex less that of the reactants apart. It's negative where the gas binds, before it reacts. Only places near the reacting sites were searched.", "eV": {"r²SCAN+rVV10": -0.19, "HSE06-D3(BJ)": -0.14, "rev-vdW-DF2": -0.16, "RPBE": 0.18, "ωB97M-V on a cluster": -0.15}, "agreement": "The slab's 3 methods with dispersion agree on the sign, and span 0.05 eV, or 26% of r²SCAN+rVV10's value. RPBE, without dispersion, has the opposite sign to r²SCAN+rVV10.", "zero_point_term_to_add_eV": {"r²SCAN+rVV10": 0.01}}, {"quantity": "reaction energy", "definition": "The energy of the products apart less that of the reactants apart. It's negative where the step releases energy. The surface after was relaxed from this path's end, and may not be in its lowest form.", "eV": {"r²SCAN+rVV10": 0.66, "HSE06-D3(BJ)": 0.77, "rev-vdW-DF2": 0.7, "RPBE": 0.61, "ωB97M-V on a cluster": 0.82}, "agreement": "The slab's 3 methods with dispersion agree on the sign, and span 0.11 eV, or 17% of r²SCAN+rVV10's value. RPBE, without dispersion, has the same sign as r²SCAN+rVV10.", "zero_point_term_to_add_eV": {"r²SCAN+rVV10": -0.07}}, {"quantity": "reaction energy before anything leaves", "definition": "The energy of the path's end less that of the reactants apart.", "eV": {"r²SCAN+rVV10": 0.42, "HSE06-D3(BJ)": 0.61, "rev-vdW-DF2": 0.52, "RPBE": 0.8, "ωB97M-V on a cluster": 0.64}, "agreement": "The slab's 3 methods with dispersion agree on the sign, and span 0.19 eV, or 45% of r²SCAN+rVV10's value. RPBE, without dispersion, has the same sign as r²SCAN+rVV10.", "zero_point_term_to_add_eV": {"r²SCAN+rVV10": -0.06}}, {"quantity": "desorption energy of what leaves", "definition": "The energy of the products apart less that of the path's end. It includes the surface's relaxation afterwards, and no barrier to it was searched for.", "eV": {"r²SCAN+rVV10": 0.24, "HSE06-D3(BJ)": 0.16, "rev-vdW-DF2": 0.18, "RPBE": -0.19, "ωB97M-V on a cluster": 0.18}, "agreement": "The slab's 3 methods with dispersion agree on the sign, and span 0.08 eV, or 33% of r²SCAN+rVV10's value. RPBE, without dispersion, has the opposite sign to r²SCAN+rVV10.", "zero_point_term_to_add_eV": {"r²SCAN+rVV10": -0.01}}], "rate_constants": {"about": "log₁₀ of rates in s⁻¹ over one saddle at one site, by harmonic transition-state theory. Each takes its method's energies, and r²SCAN+rVV10's quantum vibrations of the atoms that the zero-point terms cover, with those under 50 cm⁻¹ raised to that. The spread is that of the methods with dispersion. It isn't the whole error, since tunnelling, other paths, anharmonic motion and the other atoms' entropy are left out. None is given where a barrier is too low for the theory, or from a molecule that the method binds by under 3kT. They haven't been checked against measurements, and aren't rates of growth or etching.", "tables": [{"of": "From the gas over the saddle. It's for a free site and an ideal gas at 1 Torr, and holds while adsorbed molecules mostly desorb again. None is given where they would mostly fill the site.", "rates": [{"celsius": 25, "log10_per_second": {"r²SCAN+rVV10": -19.3, "HSE06-D3(BJ)": -24.1, "rev-vdW-DF2": -15.7, "RPBE": -19.4, "ωB97M-V on a cluster": -27.4}, "spread_in_decades": 11.7}, {"celsius": 250, "log10_per_second": {"r²SCAN+rVV10": -9.4, "HSE06-D3(BJ)": -12.2, "rev-vdW-DF2": -7.4, "RPBE": -9.5, "ωB97M-V on a cluster": -14.1}, "spread_in_decades": 6.7}, {"celsius": 600, "log10_per_second": {"r²SCAN+rVV10": -4.0, "HSE06-D3(BJ)": -5.6, "rev-vdW-DF2": -2.7, "RPBE": -4.0, "ωB97M-V on a cluster": -6.7}, "spread_in_decades": 4.0}]}, {"of": "From the adsorbed complex over the saddle. The molecule can desorb instead, so this doesn't rank gases by how readily they react.", "rates": [{"celsius": 25, "log10_per_second": {"r²SCAN+rVV10": -12.0, "HSE06-D3(BJ)": -16.0, "rev-vdW-DF2": -7.8, "RPBE": null, "ωB97M-V on a cluster": -19.4}, "spread_in_decades": 11.6}, {"celsius": 250, "log10_per_second": {"r²SCAN+rVV10": -1.2, "HSE06-D3(BJ)": null, "rev-vdW-DF2": 1.2, "RPBE": null, "ωB97M-V on a cluster": -5.4}}]}, {"of": "Backwards from the path's end over the saddle. The molecule can desorb instead, so this doesn't rank gases by how readily they react.", "rates": [{"celsius": 25, "log10_per_second": {"r²SCAN+rVV10": -3.1, "HSE06-D3(BJ)": -4.7, "rev-vdW-DF2": 2.1, "RPBE": null, "ωB97M-V on a cluster": -7.5}, "spread_in_decades": 9.6}, {"celsius": 250, "log10_per_second": {"r²SCAN+rVV10": 3.5, "HSE06-D3(BJ)": 2.6, "rev-vdW-DF2": 6.5, "RPBE": null, "ωB97M-V on a cluster": 1.0}, "spread_in_decades": 5.5}, {"celsius": 600, "log10_per_second": {"r²SCAN+rVV10": 7.0, "HSE06-D3(BJ)": null, "rev-vdW-DF2": null, "RPBE": null, "ωB97M-V on a cluster": null}}]}]}, "notes": ["A separate search over sites and conformers found no product of this equation alone that lies more than 0.05 eV below this path's."], "states": {"about": "All of these are r²SCAN+rVV10's, unless a key names another method. An atom's number is its place in the cell, and a bonded neighbour is any atom within about 1.3 times the sum of the covalent radii, which at a saddle can be a mere contact. Energies count from the surface before the step, with any arriving gas far away. An imaginary wavenumber is from DFT's curvature along a direction that the optimiser's model gave, so its size is roughly a lower limit. Stiff vibrations are the harmonic ones above 1300 cm⁻¹, of the atoms around the reacting bonds alone. An atom's moment is that within its Voronoi cell. A slab's gap and edges are those of the whole thin slab at its k-points, surface states and underside included, so they aren't the material's own. Those points omit Γ, so they can overstate even the slab's gap, and serve only to compare states. Where a molecule has no bound empty level, its LUMO is a state of its box. The dipole is the whole cell's, and is positive where its positive end is on top. Bader's charges are left out where their basins were doubtful, and on a slab with covalent bonds between like atoms, where their signs can mislead. Hirshfeld's are on another scale, and are usually several times smaller. ", "in_order": [{"state": "the surface before the step", "is": "a minimum", "stiff_vibrations_per_cm": [2156], "bonded_neighbours_Å": {"Ge52": "Ge44 2.45, Ge45 2.45, Si49 2.46"}, "hirshfeld_charges_e": {"Ge52": 0.01}, "moments_muB": {"cell": 1.0, "Ge52": 0.59}, "gap_eV": {"r²SCAN+rVV10": 0.89, "HSE06-D3(BJ)": 1.24}, "band_edges_from_the_vacuum_eV": {"r²SCAN+rVV10": {"highest_filled": -4.99, "lowest_empty": -4.1}, "HSE06-D3(BJ)": {"highest_filled": -5.15, "lowest_empty": -3.92}}, "dipole_e_Å": -0.01}, {"state": "the arriving gas", "is": "a molecule of CF₄", "lengths_Å": {"F81–C80": 1.32}, "bonded_neighbours_Å": {"C80": "F83 1.32, F84 1.32, F81 1.32, F82 1.32", "F81": "C80 1.32"}, "hirshfeld_charges_e": {"C80": 0.36, "F81": -0.09}, "homo_lumo_gap_eV": {"r²SCAN+rVV10": 10.78, "HSE06-D3(BJ)": 11.86}}, {"state": "the adsorbed complex", "is": "a minimum off the path, the lowest that was found with the gas whole, which may lie at another site", "energy_eV": -0.19, "lengths_Å": {"F81–C80": 1.32, "F83–Ge45": 3.49, "F83–Ge52": 3.6}, "stiff_vibrations_per_cm": [2157], "bonded_neighbours_Å": {"Ge45": "Si53 2.40, Si37 2.41, Si40 2.44, Ge52 2.45", "Ge52": "Ge44 2.45, Ge45 2.45, Si49 2.46", "C80": "F84 1.32, F81 1.32, F82 1.32, F83 1.33", "F81": "C80 1.32", "F83": "C80 1.33"}, "hirshfeld_charges_e": {"Ge45": -0.02, "Ge52": 0.01, "C80": 0.36, "F81": -0.08, "F83": -0.06}, "moments_muB": {"cell": 1.0, "Ge52": 0.56}, "gap_eV": {"r²SCAN+rVV10": 0.88, "HSE06-D3(BJ)": 1.23}, "dipole_e_Å": 0.01}, {"state": "the path's start", "is": "a minimum", "energy_eV": -0.11, "lengths_Å": {"Ge52–F81": 3.85, "F81–C80": 1.33}}, {"state": "the saddle", "is": "a saddle", "energy_eV": 1.34, "lengths_Å": {"Ge52–F81": 2.06, "F81–C80": 1.78}, "angles_deg": {"C80–F81–Ge52": 171}, "imaginary_wavenumber_per_cm": 579, "stiff_vibrations_per_cm": [2160], "bonded_neighbours_Å": {"Ge52": "F81 2.06, Ge44 2.44, Ge45 2.45, Si49 2.47", "C80": "F84 1.31, F82 1.31, F83 1.31, F81 1.78", "F81": "C80 1.78, Ge52 2.06"}, "hirshfeld_charges_e": {"Ge52": 0.1, "C80": 0.32, "F81": -0.2}, "moments_muB": {"cell": 1.0, "C80": 0.36, "Ge52": 0.25}, "gap_eV": {"r²SCAN+rVV10": 0.83, "HSE06-D3(BJ)": 1.16}, "dipole_e_Å": 0.02}, {"state": "the path's end", "is": "a minimum", "energy_eV": 0.42, "lengths_Å": {"Ge52–F81": 1.77, "F81–C80": 2.81}, "stiff_vibrations_per_cm": [2167], "bonded_neighbours_Å": {"Ge52": "F81 1.77, Ge44 2.44, Ge45 2.45, Si49 2.46", "C80": "F84 1.32, F82 1.32, F83 1.33", "F81": "Ge52 1.77"}, "hirshfeld_charges_e": {"Ge52": 0.18, "C80": 0.26, "F81": -0.26}, "moments_muB": {"cell": 1.0, "C80": 0.73}, "gap_eV": {"r²SCAN+rVV10": 1.65, "HSE06-D3(BJ)": 2.03}, "dipole_e_Å": -0.21}, {"state": "the surface after the step", "is": "a minimum", "lengths_Å": {"Ge52–F81": 1.77}, "stiff_vibrations_per_cm": [2168], "bonded_neighbours_Å": {"Ge52": "F81 1.77, Ge44 2.44, Ge45 2.45, Si49 2.46", "F81": "Ge52 1.77"}, "hirshfeld_charges_e": {"Ge52": 0.18, "F81": -0.26}, "gap_eV": {"r²SCAN+rVV10": 1.65, "HSE06-D3(BJ)": 2.04}, "band_edges_from_the_vacuum_eV": {"r²SCAN+rVV10": {"highest_filled": -5.38, "lowest_empty": -3.73}, "HSE06-D3(BJ)": {"highest_filled": -5.6, "lowest_empty": -3.56}}, "dipole_e_Å": -0.22}, {"state": "the leaving gas", "is": "a molecule of CF₃", "bonded_neighbours_Å": {"C80": "F84 1.32, F82 1.32, F83 1.32"}, "hirshfeld_charges_e": {"C80": 0.25}, "moments_muB": {"molecule": 1.0, "C80": 0.74}, "homo_lumo_gap_eV": {"r²SCAN+rVV10": 3.85, "HSE06-D3(BJ)": 4.78}}]}, "structures": {"about": "Positions in Å of the reacting groups and the atoms that hold them, with the vacuum along +z. The minima and saddles are r²SCAN+rVV10's. The slab is periodic in its plane, so two bonded atoms may be printed a cell apart.", "the path's start": "Ge44 6.83 1.43 13.95; Ge45 9.63 4.22 13.87; Si49 6.05 5.09 15.12; Ge52 7.77 3.32 15.19; C80 10.82 1.66 19.00; F81 10.17 2.08 17.92; F82 10.61 0.36 19.16; F83 12.11 1.89 18.85; F84 10.37 2.31 20.06", "the saddle": "Ge44 6.83 1.41 13.94; Ge45 9.65 4.24 13.85; Si49 6.05 5.09 15.13; Ge52 7.77 3.33 15.13; C80 9.35 2.22 18.43; F81 8.51 2.78 16.97; F82 9.16 0.93 18.50; F83 10.61 2.52 18.27; F84 8.82 2.85 19.45", "the path's end": "Ge44 6.81 1.40 13.93; Ge45 9.66 4.25 13.86; Si49 6.03 5.11 15.12; Ge52 7.74 3.34 15.09; C80 10.72 2.54 17.85; F81 8.16 2.94 16.76; F82 11.71 1.90 18.45; F83 11.04 2.80 16.58; F84 10.41 3.64 18.49"}, "run_times": ["search for the step's paths with the learned potential PET-MAD and D3(BJ) (84 atoms): 1,423 s on 16 vCPUs (AMD EPYC).", "starts for a second search with the learned potential PET-MAD and D3(BJ) (84 atoms): 150 s on 8 vCPUs (Intel Xeon).", "searches for saddles and their ends with a learned potential, and not DFT (84 atoms): 31 s on one shared H100.", "single points on a second search's paths with the learned potential PET-MAD and D3(BJ) (84 atoms): 121 s on 4 vCPUs (AMD EPYC).", "search for the lowest product with the learned potential PET-MAD and D3(BJ) (84 atoms): 162 s on 16 vCPUs (AMD EPYC).", "first guesses at the step's saddles with the learned potential PET-MAD and D3(BJ) (84 atoms): 331 s on 16 vCPUs (AMD EPYC).", "relaxations with a learned potential, and not DFT (80 atoms): 12 s on one shared H100.", "checks of the proposed structures with the learned potential PET-MAD and D3(BJ) (84 atoms): 71 s on 8 vCPUs (AMD EPYC).", "single points of a molecule or a capped cluster in HSE06-D3(BJ), ωB97M-V, r²SCAN+rVV10, in a triple-zeta basis, in PySCF, 4 runs (4 to 14 atoms): 41 to 225 s each on 8 vCPUs (AMD EPYC, Intel Xeon).", "single points of a molecule or a capped cluster in HSE06-D3(BJ), ωB97M-V, r²SCAN+rVV10, in a triple-zeta basis, in PySCF, 3 runs (18 atoms): 363 to 396 s each on 16 vCPUs (AMD EPYC)."]}